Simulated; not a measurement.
{"material": "amorphous SiO₂/largely crystalline HfO₂ with an oxide layer of 75% Zr and 25% Y", "family": "dipole layers between amorphous silica and largely crystalline hafnia", "design": {"dopant": "Y", "codopant": "Zr", "share": 75}, "added_cations_1e14_per_cm2": {"Y": 1.81, "Zr": 5.44}, "method": "Learned potentials made this structure. NEP89 quenched the two films, and PET-MAD relaxed them, and then, with every mass set to 25 u, melted the middle of the stack at 5000 K, held it at 3200 K for 4.5 ps, cooled it to 1400 K in 9 ps and then to 100 K, and relaxed it. r²SCAN at 500 eV (PAW, Γ point, dipole correction) then relaxed it for up to 12 steps, towards 0.12 eV/Å. Atoms tagged 0 stayed where the potentials put them, and those tagged 2 moved as one body. The undoped stacks' and crystalline oxides' values were calculated beforehand in the DFT code, with the same PAW files. A threshold shift is the vacuum step of a blank, which is the same stack with a layer of HfO₂, less this stack's.", "check_against_measurements": "This method missed its check: for six elements, differences between mean shifts were 0.32 V off, where 0.25 was allowed and predicting no change gives 0.44. That supports a large change's direction, and not its size. The other quantities are unchecked. Measured with Y alone, in other stacks: −0.14 V for 0.1 nm of its oxide, and −0.22 V for 0.7 nm (Zheng et al., IEEE Transactions on Electron Devices, 2022). No measured shift was compared for Zr.", "limits": "There is no silicon channel, gate metal or fixed charge, and the layer was put at the interface by hand. The potentials have no explicit long-range electrostatics. PET-MAD's energies favour large dipoles more than r²SCAN's do, so it probably exaggerates differences between layers. The slab's free faces can set its gap. The melt's height is fixed by an assumed volume for each oxide, which the added thickness mostly repeats.", "note": "This is one small glass. Its step scatters from glass to glass by 0.6 to 1.2 V, depending on the layer, so only the mean of many is a prediction. A state's shares are as the DFT code divides it among the atoms, and another division would give other shares.", "zero_of_the_shifts": "The blank only adds HfO₂ to HfO₂, which should shift nothing, yet its vacuum step lies 0.26 ± 0.05 V from that of the stack with no layer, for an unknown cause. So the zero of these shifts is unsure by about that much, and those from the blank were mostly more negative than the measured ones. This layer's mean shift is negative from the blank and positive from the stack with no layer, so the calculation doesn't show which way it moves a threshold.", "threshold_shift_of_all_cells_V": {"mean": -0.12, "standard_error": 0.061, "cells": 127, "mean_from_the_stack_with_no_layer": 0.141}, "r2SCAN": {"vacuum_step_hafnia_less_silica_eV": -1.254, "slab_gap_eV": 4.058, "highest_filled_state_shares": {"O": 0.94, "Si": 0.0, "Hf": 0.05, "Zr": 0.0, "Y": 0.0}, "lowest_empty_state_shares": {"O": 0.36, "Si": 0.0, "Hf": 0.23, "Zr": 0.37, "Y": 0.04}, "threshold_shift_V": 0.228, "largest_force_left_eV_per_angstrom": 0.089, "dopants": {"Y": {"effective_coordination_number": 5.67, "oxygen_bond_angstrom": 2.329, "share_of_its_oxygens_on_Si": 0.23, "share_of_its_oxygens_on_Hf": 0.77}, "Zr": {"effective_coordination_number": 5.47, "oxygen_bond_angstrom": 2.085, "share_of_its_oxygens_on_Si": 0.22, "share_of_its_oxygens_on_Hf": 0.78}}, "Si_O_Si_bridges": 44, "oxygens_on_one_Si": 8, "O_O_bonds": 0}, "structure_from_the_learned_potentials": {"cell_angstrom": [10.5, 10.5, 29.0], "elements": "O Si O Si O O O O O O Si O Si O O O O Si O Si O O O Si O O Si O O O O Si Si Si O O Si O Si O O O O O O O Si Si Si O Si O Si Si O Si O O O O Si O Si Si O O O O O O Si O O Hf O O O O O O O Hf O O Hf O O Hf Hf Hf Hf O O O O O Hf O O O O O Hf O Hf Hf Hf O Hf O Hf Hf O O O Hf O Hf Hf O O O O Hf O O O O O O Hf O O Hf O O Hf O O Hf Hf O O O O O Zr O O O Zr Zr O Y O Zr Zr O O O O O O O O Zr Y", "tags": "10001100010110110101101110011001111100011100111000100111100001000000010011211212221112221112221121211221212112211211211221221222211222112112221111111111111111111111111", "positions_angstrom": [[1.033, 3.824, 9.821], [8.499, 0.38, 6.445], [6.005, 5.307, 8.037], [9.253, 5.872, 6.98], [5.802, 9.169, 11.628], [6.733, 3.423, 10.101], [2.183, 1.842, 8.225], [8.112, 10.235, 7.888], [0.698, 2.908, 6.305], [6.986, 7.627, 13.38], [9.8, 2.844, 7.152], [7.12, 6.897, 10.688], [0.991, 2.235, 9.321], [5.594, 0.103, 7.418], [0.109, 3.876, 12.302], [6.208, 1.542, 12.167], [1.512, 9.627, 7.894], [6.219, 7.563, 11.933], [10.091, 1.973, 8.489], [8.017, 7.646, 9.47], [4.326, 4.292, 9.66], [7.318, 10.379, 5.433], [6.508, 0.626, 9.968], [3.893, 3.93, 11.165], [8.08, 10.237, 12.135], [7.854, 5.862, 6.147], [1.434, 7.113, 6.13], [4.173, 6.859, 15.247], [2.872, 8.172, 9.842], [1.994, 0.681, 5.865], [9.397, 4.352, 7.518], [10.332, 7.711, 11.483], [2.399, 1.218, 11.633], [0.972, 4.694, 11.197], [0.44, 6.224, 11.111], [5.209, 3.933, 12.129], [5.011, 2.874, 6.23], [5.503, 6.865, 5.929], [4.252, 7.87, 5.937], [6.844, 8.697, 9.005], [2.944, 3.166, 17.067], [3.132, 10.382, 11.118], [9.069, 6.907, 8.243], [4.816, 9.271, 5.221], [9.253, 8.187, 10.392], [4.938, 6.615, 12.221], [6.562, 3.082, 11.723], [2.5, 8.381, 8.286], [2.096, 2.129, 6.621], [8.59, 2.023, 6.422], [2.579, 8.878, 11.274], [5.71, 4.23, 5.648], [5.738, 3.947, 8.913], [9.31, 3.7, 13.329], [9.539, 2.519, 14.399], [6.63, 0.086, 11.522], [9.813, 7.704, 13.044], [1.685, 7.072, 7.75], [0.053, 6.23, 6.012], [9.991, 10.393, 6.138], [1.025, 9.971, 6.364], [2.613, 4.916, 11.632], [6.66, 10.376, 8.6], [6.28, 5.552, 6.436], [3.852, 8.416, 7.404], [5.303, 1.534, 5.348], [3.381, 3.003, 6.196], [5.571, 2.79, 7.774], [1.128, 8.597, 5.535], [1.064, 1.372, 10.684], [5.718, 0.02, 5.795], [2.946, 6.941, 5.444], [4.64, 0.194, 20.159], [10.115, 6.588, 14.937], [6.414, 9.273, 21.959], [4.958, 9.487, 16.522], [8.598, 7.733, 15.541], [6.411, 4.026, 21.96], [0.849, 5.612, 16.327], [8.164, 3.7, 23.771], [8.164, 8.951, 23.772], [4.662, 5.14, 22.254], [10.204, 0.19, 17.957], [1.115, 0.17, 20.119], [9.951, 1.629, 19.494], [9.912, 9.274, 21.955], [1.17, 1.258, 23.719], [8.162, 10.389, 22.245], [2.443, 6.878, 16.376], [2.845, 1.441, 19.715], [1.006, 4.242, 18.061], [9.916, 1.299, 21.764], [4.664, 1.258, 23.718], [2.91, 4.027, 21.961], [1.302, 8.6, 16.393], [6.767, 8.114, 18.148], [4.664, 10.388, 22.246], [8.168, 2.53, 19.624], [1.161, 3.698, 23.779], [6.321, 0.14, 18.289], [7.932, 3.524, 12.46], [6.413, 6.55, 21.769], [2.912, 7.804, 23.35], [9.875, 5.233, 18.329], [2.912, 2.551, 23.346], [6.05, 0.708, 16.231], [9.913, 2.553, 23.347], [3.064, 7.992, 18.038], [1.2, 9.287, 18.391], [1.158, 8.951, 23.773], [1.163, 5.138, 22.253], [2.964, 6.675, 19.69], [2.853, 5.488, 17.986], [2.915, 1.304, 21.758], [8.334, 10.494, 19.983], [6.302, 6.522, 19.463], [4.659, 3.698, 23.774], [10.001, 6.596, 19.669], [9.978, 1.374, 15.979], [9.916, 4.023, 21.96], [8.156, 1.261, 23.716], [4.64, 5.289, 20.034], [1.169, 6.51, 23.722], [1.162, 10.39, 22.245], [3.02, 8.292, 12.7], [2.917, 6.554, 21.766], [2.911, 9.278, 21.964], [9.912, 6.55, 21.769], [8.165, 6.51, 23.724], [1.255, 5.354, 20.066], [6.366, 1.713, 19.564], [6.411, 1.3, 21.76], [4.664, 8.948, 23.772], [6.414, 7.802, 23.35], [10.276, 2.7, 17.496], [8.099, 5.912, 20.12], [9.913, 7.806, 23.348], [5.918, 2.525, 17.601], [4.737, 7.839, 19.91], [6.411, 2.553, 23.344], [8.165, 5.14, 22.251], [4.663, 6.507, 23.728], [10.004, 10.164, 14.635], [1.259, 2.717, 19.552], [2.212, 1.166, 13.231], [2.898, 0.05, 18.265], [8.281, 9.646, 18.184], [3.332, 2.444, 11.189], [0.944, 8.899, 11.447], [9.222, 5.083, 14.159], [4.653, 9.348, 18.558], [2.94, 2.523, 15.085], [4.689, 1.694, 15.159], [1.576, 9.729, 14.395], [3.053, 4.37, 14.279], [3.383, 6.262, 13.438], [4.59, 4.024, 18.082], [9.688, 8.223, 18.499], [1.616, 7.034, 14.382], [1.284, 7.876, 19.825], [4.487, 2.712, 19.684], [1.484, 1.119, 15.677], [5.844, 5.568, 17.741], [6.812, 9.846, 14.869], [8.132, 0.646, 16.638], [8.404, 9.211, 13.824], [6.242, 7.786, 15.708]]}, "structure_after_r2SCAN": {"cell_angstrom": [10.5, 10.5, 29.0], "elements": "O Si O Si O O O O O O Si O Si O O O O Si O Si O O O Si O O Si O O O O Si Si Si O O Si O Si O O O O O O O Si Si Si O Si O Si Si O Si O O O O Si O Si Si O O O O O O Si O O Hf O O O O O O O Hf O O Hf O O Hf Hf Hf Hf O O O O O Hf O O O O O Hf O Hf Hf Hf O Hf O Hf Hf O O O Hf O Hf Hf O O O O Hf O O O O O O Hf O O Hf O O Hf O O Hf Hf O O O O O Zr O O O Zr Zr O Y O Zr Zr O O O O O O O O Zr Y", "tags": "10001100010110110101101110011001111100011100111000100111100001000000010011211212221112221112221121211221212112211211211221221222211222112112221111111111111111111111111", "positions_angstrom": [[1.044, 3.895, 9.687], [8.499, 0.38, 6.445], [6.005, 5.307, 8.037], [9.253, 5.872, 6.98], [5.831, 9.222, 11.545], [6.729, 3.446, 10.092], [2.183, 1.842, 8.225], [8.112, 10.235, 7.888], [0.698, 2.908, 6.305], [6.98, 7.64, 13.269], [9.8, 2.844, 7.152], [7.249, 6.947, 10.649], [0.989, 2.282, 9.284], [5.594, 0.103, 7.418], [0.04, 4.075, 12.106], [6.211, 1.587, 12.146], [1.512, 9.627, 7.894], [6.251, 7.611, 11.813], [10.091, 1.973, 8.489], [8.076, 7.71, 9.421], [4.324, 4.363, 9.595], [7.318, 10.379, 5.433], [6.466, 0.693, 9.918], [3.881, 3.986, 11.08], [8.122, 10.313, 11.967], [7.854, 5.862, 6.147], [1.434, 7.113, 6.13], [4.211, 6.921, 14.979], [2.897, 8.154, 9.826], [1.994, 0.681, 5.865], [9.397, 4.352, 7.518], [10.388, 7.821, 11.344], [2.441, 1.278, 11.494], [0.97, 4.817, 11.023], [0.512, 6.366, 10.9], [5.163, 3.976, 12.088], [5.011, 2.874, 6.23], [5.503, 6.865, 5.929], [4.252, 7.87, 5.937], [6.845, 8.713, 8.994], [2.971, 3.175, 16.889], [3.166, 10.46, 10.922], [9.069, 6.907, 8.243], [4.816, 9.271, 5.221], [9.336, 8.346, 10.253], [4.945, 6.668, 11.954], [6.531, 3.134, 11.705], [2.5, 8.381, 8.286], [2.096, 2.129, 6.621], [8.59, 2.023, 6.422], [2.665, 8.961, 11.204], [5.71, 4.23, 5.648], [5.738, 3.947, 8.913], [9.301, 3.871, 13.18], [9.65, 2.661, 14.165], [6.639, 0.151, 11.458], [9.804, 7.748, 12.868], [1.685, 7.072, 7.75], [0.053, 6.23, 6.012], [9.991, 10.393, 6.138], [1.025, 9.971, 6.364], [2.596, 4.968, 11.508], [6.66, 10.376, 8.6], [6.28, 5.552, 6.436], [3.852, 8.416, 7.404], [5.303, 1.534, 5.348], [3.381, 3.003, 6.196], [5.571, 2.79, 7.774], [1.128, 8.597, 5.535], [1.048, 1.452, 10.662], [5.718, 0.02, 5.795], [2.946, 6.941, 5.444], [4.659, 0.346, 19.754], [10.15, 6.72, 14.767], [6.437, 9.434, 21.55], [4.935, 9.593, 16.156], [8.643, 7.897, 15.376], [6.434, 4.188, 21.552], [0.939, 5.624, 15.978], [8.187, 3.862, 23.362], [8.187, 9.113, 23.363], [4.685, 5.302, 21.845], [10.206, 0.31, 17.599], [1.144, 0.306, 19.72], [9.969, 1.769, 19.134], [9.936, 9.436, 21.547], [1.193, 1.419, 23.31], [8.185, 10.551, 21.837], [2.485, 6.93, 16.06], [2.88, 1.621, 19.287], [1.016, 4.375, 17.748], [9.939, 1.461, 21.356], [4.687, 1.419, 23.309], [2.933, 4.189, 21.552], [1.216, 8.588, 16.071], [6.786, 8.265, 17.808], [4.687, 10.55, 21.838], [8.202, 2.694, 19.258], [1.184, 3.86, 23.37], [6.319, 0.277, 17.884], [7.875, 3.635, 12.428], [6.436, 6.712, 21.36], [2.935, 7.966, 22.942], [9.898, 5.433, 17.884], [2.935, 2.713, 22.937], [6.063, 0.803, 15.856], [9.936, 2.715, 22.938], [3.081, 8.111, 17.657], [1.207, 9.416, 18.038], [1.181, 9.113, 23.364], [1.186, 5.3, 21.844], [2.997, 6.81, 19.3], [2.899, 5.58, 17.63], [2.938, 1.466, 21.35], [8.303, 10.661, 19.59], [6.326, 6.679, 19.078], [4.682, 3.86, 23.366], [10.004, 6.742, 19.274], [10.026, 1.47, 15.697], [9.939, 4.185, 21.551], [8.179, 1.423, 23.307], [4.69, 5.43, 19.631], [1.192, 6.672, 23.314], [1.185, 10.552, 21.837], [3.175, 8.456, 12.627], [2.94, 6.716, 21.358], [2.934, 9.44, 21.555], [9.935, 6.711, 21.36], [8.188, 6.671, 23.315], [1.26, 5.492, 19.666], [6.421, 1.844, 19.179], [6.434, 1.462, 21.351], [4.687, 9.109, 23.363], [6.437, 7.963, 22.942], [10.292, 2.826, 17.2], [8.118, 6.037, 19.719], [9.936, 7.968, 22.939], [5.982, 2.697, 17.253], [4.748, 7.978, 19.531], [6.434, 2.714, 22.935], [8.188, 5.301, 21.842], [4.686, 6.669, 23.319], [10.05, 10.269, 14.36], [1.262, 2.856, 19.249], [2.3, 1.222, 13.085], [2.906, 0.167, 17.886], [8.286, 9.788, 17.791], [3.353, 2.497, 11.028], [1.031, 8.984, 11.45], [9.198, 5.225, 14.043], [4.653, 9.489, 18.183], [2.936, 2.595, 14.87], [4.699, 1.838, 14.864], [1.622, 9.785, 14.163], [3.073, 4.467, 14.128], [3.414, 6.325, 13.208], [4.654, 4.155, 17.738], [9.689, 8.395, 18.192], [1.641, 7.079, 14.068], [1.315, 7.999, 19.445], [4.546, 2.859, 19.341], [1.52, 1.159, 15.475], [5.852, 5.776, 17.324], [6.811, 9.925, 14.574], [8.149, 0.786, 16.267], [8.448, 9.286, 13.655], [6.251, 7.803, 15.482]]}, "run_times": ["melt and quench of 2 cells with the learned potential PET-MAD, 64 runs (167 atoms): 2,131 to 6,857 s each on 4 vCPUs (AMD EPYC, Intel Xeon).", "r²SCAN relaxation, 127 runs (167 atoms): 118 to 1,053 s each on 16 vCPUs (AMD EPYC, Intel Xeon).", "HSE06 single point, 4 runs (167 atoms): 379 to 1,100 s each on 16 vCPUs (AMD EPYC)."]}